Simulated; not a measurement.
{"formula": "MgCoSb", "space_group": "R-3m", "property": "relaxed structure and formation energy", "method": {"name": "r²SCAN", "program": "dft", "known_error": "On magnetic metals in our tests, it missed measured formation enthalpies by 0.08 eV per atom and volumes by 2% on average. Its competing phases and elements may have used any of our builds. Put on one zero, their energies agreed within 0.13 meV per atom in nine of ten, but about one magnetic run in fifty ended in another state."}, "notes": ["A learned potential took the relaxation's first steps, and DFT finished it. No distortion of lower symmetry was looked for, except any that an order of spins or orbitals brings, so the crystal may be unstable against one.", "The values with spin–orbit coupling rest on a further run, with no atom moved and the spins started along c. All the others leave it out.", "The hull is built from a list of measured and predicted phases of these elements, in the same method. Most of those were relaxed by a learned potential and then loosely by DFT, which in a few left the potential's cell as it was.", "In our tests the cohesive energies of 22 transition metals missed by 0.4 eV per atom on average, and a compound carries its elements' errors in proportion.", "The states at the Fermi level are averaged over about 0.1 eV.", "A label such as Sb1 counts that element's sites, in the structure's order.", "r²SCAN puts the magnetic metals Cr, Fe and Co too low in energy beside many of their compounds, so one that has been made can seem unstable, most of all where that element is among its competing phases. In our tests, the formation energies of CoSb, Co₂P, Zr₂Co, HfCo₂, FeGe, FeSi and Cr₃Si lay about 0.1 to 0.2 eV per atom above measured ones, but those of Pt's alloys with Cr or Fe (CrPt₃, FePt, FePt₃ and Fe₃Pt) lay about as far below.", "r²SCAN can give a metal moments that are too large, or that the real one lacks, and can choose the wrong order."], "caution": "Some of these results are doubtful; see the notes after them.", "values": {"formation_energy_eV_per_atom": -0.144, "energy_above_hull_meV_per_atom": 165, "cohesive_energy_eV_per_atom": 3.14, "band_gap_eV": 0.0, "states_at_fermi_level_per_eV_per_atom": 0.47, "unenhanced_sommerfeld_coefficient_mJ_per_K2_per_mol_of_atoms": 1.11, "density_g_per_cm3": 6.3, "volume_Å3_per_atom": 18.01, "magnetic_order": "antiferromagnetic", "kind_of_order_is_decided_in_this_method": true, "net_moment_μB_per_formula_unit": 0.0, "formation_energy_with_spin_orbit_eV_per_atom": -0.142, "band_gap_with_spin_orbit_eV": 0.0, "states_at_fermi_level_with_spin_orbit_per_eV_per_atom": 0.48, "dimensions_of_bonding": 3, "is_polar": false, "nearest_neighbours_Å": {"Co–Sb": 2.6, "Mg–Co": 2.64}, "neighbours": {"Mg": "4 Co (1 at 2.64 and 3 at 2.76 Å) and 6 Sb (3 at 2.88 and 3 at 3.14 Å)", "Co": "4 Sb (3 at 2.60 and 1 at 2.61 Å), 4 Mg (1 at 2.64 and 3 at 2.76 Å) and 3 Co at 2.89 Å", "Sb1": "6 Co at 2.60 Å and 6 Mg at 3.14 Å", "Sb2": "2 Co at 2.61 Å (180° apart) and 6 Mg at 2.88 Å"}, "shortest_distances_of_other_pairs_Å": {"Mg–Mg": 3.8}, "lowest_mixture_of_other_formulas": [{"formula": "Mg3Sb2", "space_group": "Ia-3", "share_of_atoms": 0.556, "formation_energy_eV_per_atom": -0.517, "structure_is_from": "the Materials Project"}, {"formula": "Co", "share_of_atoms": 0.296}, {"formula": "CoSb3", "space_group": "Im-3", "share_of_atoms": 0.148, "formation_energy_eV_per_atom": -0.142, "structure_is_from": "the Materials Project"}], "energy_above_that_mixture_meV_per_atom": 165}, "structure": {"cell": {"a": 4.318, "c": 20.074}, "sites": [["Mg", "6c", 0, 0, 0.2382], ["Co", "6c", 0, 0, 0.3699], ["Sb", "3a", 0, 0, 0], ["Sb", "3b", 0, 0, 0.5]], "relaxed_in": "r²SCAN", "before_relaxation": {"source": "a calculated one from the Alexandria database", "space_group": "R-3m", "cell": {"a": 4.313, "c": 20.186}, "sites": [["Mg", "6c", 0, 0, 0.2383], ["Co", "6c", 0, 0, 0.369], ["Sb", "3a", 0, 0, 0], ["Sb", "3b", 0, 0, 0.5]]}}, "notes_on_the_results": {"notes": ["The formation energy is relative to hcp Mg, ferromagnetic fcc Co (lower in r²SCAN than its usual form) and rhombohedral Sb.", "Another structure of this formula, one from Alexandria in space group P4/nmm, lies 68 meV per atom below the crystal. That structure has a formation energy of −0.212 eV per atom and 18.1 Å³ per atom, and is listed with 6 atoms in its primitive cell. On its own mesh of k-points, that structure's gap is zero in r²SCAN (a full calculation may find another magnetic order, and a gap that differs by about 1 eV).", "The Mg₃Sb₂ in the mixture lies 21 meV per atom below its usual form, which is in space group P-3m1 (COD 1539534).", "In its magnetic order, a distortion strains the crystal by up to 0.3% and shifts atoms by up to 0.02 Å, which is averaged out in the structure that is given."]}, "run_times": {"relaxation_and_ground_state": ["The learned potential PET-OMat, first guess at the structure, which DFT may not use (6 atoms): 16 s on 4 vCPUs (Intel Xeon).", "r²SCAN single point, 10 runs: from 8 s (6 atoms, 500 k-points, light settings) to 31 s (6 atoms, 864 k-points, spin-polarised) on 4 vCPUs (Intel Xeon), summing to 3.0 min.", "r²SCAN single point, 6 runs (12 atoms, spin-polarised): from 7 s (256 k-points, light settings) to 19 s (250 k-points, light settings) on 16 vCPUs, summing to 76 s.", "r²SCAN relaxation, 5 runs (spin-polarised): from 6 s (6 atoms, 392 k-points, 6 steps) to 37 s (12 atoms, 200 k-points, 6 steps) on 16 vCPUs, summing to 71 s.", "r²SCAN single point with band energies (12 atoms, 432 k-points, bands at 282 k-points, spin-polarised): 55 s on 16 vCPUs (Intel Xeon).", "r²SCAN single point with density of states (12 atoms, 96 k-points, 768-point k-mesh for the density of states, spin-polarised): 21 s on 16 vCPUs (Intel Xeon).", "r²SCAN+SOC single point with density of states (12 atoms, 96 k-points, 768-point k-mesh for the density of states): 1.8 min on 16 vCPUs (Intel Xeon).", "Together these used 1.7 vCPU-hours."]}}